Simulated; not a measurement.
{"formula": "C15H11F3N2O2Pd", "space_group": "Cc", "property": "band gap", "method": {"name": "HSE06, without phonons or spin–orbit coupling, but for the values that name the coupling", "program": "dft", "known_error": ""}, "notes": ["If this gap lies between the filled and the empty d levels of Pd, excitations within that shell can absorb light far below it.", "Coordinates of k are in the reciprocal axes of the conventional cell."], "caution": "The crystal's structure or ground state is in some doubt; see the notes after the results.", "structure": {"cell": {"a": 22.145, "b": 4.59, "c": 14.1, "beta": 99.25}, "sites": [["N", "4a", -0.0009, 0.1176, -0.0028], ["N", "4a", 0.0815, 0.3384, 0.3375], ["H", "4a", 0.023, 0.3969, 0.6673], ["H", "4a", 0.0771, 0.0951, 0.561], ["H", "4a", 0.1382, 0.1423, 0.715], ["H", "4a", 0.1754, 0.1556, 0.8364], ["H", "4a", 0.1958, 0.1185, 0.2564], ["H", "4a", 0.284, 0.1917, 0.8019], ["H", "4a", 0.3172, 0.1809, 0.4267], ["H", "4a", 0.3554, 0.5128, 0.037], ["H", "4a", 0.3601, 0.4403, 0.7216], ["H", "4a", 0.4095, 0.1625, 0.1559], ["H", "4a", 0.4698, 0.3248, 0.7631], ["Pd", "4a", 0.0412, 0.3841, 0.916], ["C", "4a", 0.0283, 0.075, 0.5594], ["C", "4a", 0.1146, 0.1822, 0.308], ["C", "4a", 0.1585, 0.011, 0.7764], ["C", "4a", 0.1589, 0.3361, 0.0528], ["C", "4a", 0.228, 0.2562, 0.0681], ["C", "4a", 0.3319, 0.135, 0.8206], ["C", "4a", 0.3507, 0.073, 0.3906], ["C", "4a", 0.375, 0.2751, 0.775], ["C", "4a", 0.4044, 0.4863, 0.0448], ["C", "4a", 0.4128, 0.1407, 0.4146], ["C", "4a", 0.4347, 0.2907, 0.1108], ["C", "4a", 0.4373, 0.3515, 0.4874], ["C", "4a", 0.4371, 0.2091, 0.7986], ["C", "4a", 0.4566, -0.0001, 0.3681], ["C", "4a", 0.4976, 0.2576, 0.1183], ["O", "4a", 0.1322, 0.243, 0.9724], ["O", "4a", 0.1386, 0.4691, 0.1163], ["F", "4a", 0.2363, -0.0347, 0.0725], ["F", "4a", 0.2545, 0.3542, 0.9943], ["F", "4a", 0.2594, 0.369, 0.149]], "relaxed_in": "r²SCAN+rVV10", "starting_structure": "a measured one from the Crystallography Open Database"}, "values": {"band_gap_eV": 3.26, "gap_type": "indirect", "valence_top_at": "zone-boundary point k = (0.5, 0.5, 0)", "conduction_bottom_at": "Γ", "least_direct_gap_eV": 3.66, "least_direct_gap_at": "zone-boundary point k = (0.5, 0.5, 0)", "band_gap_with_spin_orbit_eV": 3.23}, "ground_state": {"method": "r²SCAN+rVV10", "program": "dft", "energy_above_hull_meV_per_atom": 303, "band_gap_eV": 2.55, "magnetic_order": "none"}, "notes_on_the_results": {"notes": ["The gap with spin–orbit coupling is HSE06's, less the 0.03 eV that the coupling takes from the gap in r²SCAN on this structure.", "The remaining notes are on the crystal's structure and ground state.", "The crystal's relaxation moved far from the starting structure.", "Its volume ends 7% smaller than in the measured structure from which it began. The calculation leaves out thermal and zero-point expansion."]}, "run_times": {"this_property": ["HSE06 single point with band energies (68 atoms, 15 k-points, bands at 6 k-points): 88 s on 32 vCPUs (Intel Xeon).", "r²SCAN single point, 2 runs (68 atoms): 14 s (15 k-points) and 72 s (60 k-points) on 16 vCPUs (Intel Xeon).", "r²SCAN single point with band energies, 3 runs (68 atoms, 15 k-points): from 33 s (bands at 29 k-points) to 58 s (bands at 21 k-points) on 16 vCPUs (Intel Xeon), summing to 2.1 min.", "r²SCAN+SOC single point with band energies (68 atoms, 15 k-points, with a search for the band edges over many further k-points): 4.3 min on 16 vCPUs (Intel Xeon).", "Together these used 2.9 vCPU-hours.", "Of these, the runs added for a study of the band edges with spin–orbit coupling (methods run: r²SCAN, r²SCAN+SOC) used 2.1 vCPU-hours.", "A calculation may also rest on runs that weren't added for it."]}}